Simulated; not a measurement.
{"title": "On β-ZrF₄(100), Zn(C₂H₅)₂ hands one C₂H₅ to one Zr atom, and leaves with one of the surface's halogen atoms", "sort": "barrier of a ligand exchange", "process": "A model of a step in thermal atomic layer etching. Materials and reagents are varied systematically, so this pair needn't be a known or workable etch.", "equation": "F* + Zn(C₂H₅)₂ → C₂H₅* + ZnF(C₂H₅)", "notation": "A star marks what is bound to the surface. Each gas is the one written molecule, though some would condense or form dimers, as those of Al and Ga do strongly.", "surface": "β-ZrF₄(100). The reacting atom is one of the top Zr atoms, chosen for its low coordination. It starts with 6 F as neighbours, of which 1 F is terminal. Only paths that hand the ligand to that atom were searched.", "series": [{"series": "On fluorides and fluorinated surfaces, Zn(C₂H₅)₂ hands one C₂H₅ to a metal atom, and leaves with one of the surface's halogen atoms", "what_changes": "the surface", "here": "β-ZrF₄(100)"}, {"series": "On surfaces of ZrF₄, Zn(C₂H₅)₂ hands one C₂H₅ to a metal atom, and leaves with one of the surface's halogen atoms", "what_changes": "the face or the site", "here": "β-ZrF₄(100)"}, {"series": "On β-ZrF₄(100), ZnL₂ hands one L to one Zr atom, and leaves with one of the surface's halogen atoms", "what_changes": "the ligand L", "here": "C₂H₅"}], "method": {"slab": "The slab was cut from the crystal, at r²SCAN+rVV10's lattice, as a stoichiometric and nonpolar one whose ending the learned potential PET-MAD chose. Both its sides were relaxed in r²SCAN+rVV10 before its lowest atoms were held. For this record DFT relaxed all but the 54 held atoms of the slab's 160 (Zr₃₂F₁₂₈), in a periodic cell of 12.59 by 12.59 Å at 75° (1.54 nm²) that is 30 Å high.", "dft": "Plane-wave PAW DFT, with a cutoff of 570 eV (around which the plane waves fade out), the Γ point alone, Gaussian smearing of 0.02 eV and a dipole correction. Each gas is one molecule in a box, at the same cutoff. Structures were converged on r²SCAN+rVV10's own forces, to 0.03 eV/Å unless a doubt says otherwise, by our optimiser, in which a learned potential only chooses the next point. Each energy is then a single point with a search for lower electronic states, magnetic ones included. The values in HSE06-D3(BJ), rev-vdW-DF2, RPBE and ωB97M-V are such single points on r²SCAN+rVV10's structures, and not those methods' own minima or saddles. RPBE has no dispersion term, so can put a state that dispersion binds, as it does a large adsorbed molecule, far too high.", "search": "Paths were searched with the potential PET-MAD (PET-MAD-S 1.6, learned from r²SCAN without spin), with D3(BJ) added. From 30 choices of reacting atoms it relaxed 401 poses with the bonds half made, tried to climb from 83 of them to saddles, and drove the bonds from 30 other starts, and found 54 paths, repeats included. The choices were of these sorts: Zn goes to a terminal F of the same Zr atom; Zn goes to a terminal F that isn't bonded to that Zr atom; Zn goes to a bridging F of the same Zr atom; Zn goes to a bridging F that isn't bonded to that Zr atom. 3 of the lowest paths were then tried in the DFT run that was kept. A path, or another reaction altogether, may exist. Where a path's products lie above its saddle, it was ranked mostly by their energy in the potential. DFT relaxed the adsorbed complex from a given start, which one of this case's own DFT runs had met and passed over.", "warnings": "The optimiser's points go through the program's interface for dynamics, which can warn of a trajectory's energy whenever the search jumps to an unrelated structure. A real change of electronic state at a given structure shows against its single point, and is then listed as a doubt."}, "known_errors": ["This sort missed our check against the temperatures at which chlorosilanes begin to exchange Cl for F on fluoride powders, which tests only an order. Over 14 cases, the path's highest point over the free reagent in r²SCAN+rVV10 put 16 of 22 like pairs (73%) in the measured order, where the mark was 75% and chance gives 50%. No other reagent or sort of surface was tested. Si(CH₃)₄, which doesn't react, lay above SiCl₄ on 5 of the 5 fluorides that have both values, where the mark was 5 of 6. No single step's measured barrier was found.", "A search with twice the effort and another seed led DFT to a highest saddle or a product over 0.1 eV lower in 8 of 28 repeated cases (by up to 1.19 eV), and to another sort of outcome in 3. On bare oxides alone, it found a lower one in 4 of 7. A finer k-mesh changed 14 cases' energies by 0.003 eV on average (0.4% of their mean size), and by at most 0.01.", "Molecules and crystals passed our check of the changes between like cases, against measured or tabulated enthalpies, which include the vibrations that these energies lack. r²SCAN+rVV10's mean errors, with their shares of the enthalpies' mean size, were 0.17 eV (5%) for 19 sublimations of halides, 0.10 eV (9%) for 13 gaseous dimers and adducts, 0.31 eV (33%) for 9 gas reactions that each exchange two to four F for Cl (half of it from InF₃ alone) and 0.33 eV (35%) for 4 reactions that form gaseous acetylacetonates. In the first two groups its values mostly lie above the enthalpies. On r²SCAN+rVV10's structures the four shares were 4, 8, 50 and 52% in HSE06-D3(BJ); 11, 10, 39 and 46% in rev-vdW-DF2; 43, 42, 41 and 53% in RPBE; 4, 5, 35 and 24% in ωB97M-V.", "Energies are electronic ones, extrapolated to no smearing, with no zero-point, thermal or entropy terms and no spin–orbit coupling. They hold for this slab and coverage, and the slab's size wasn't varied for this case.", "No deeper bound state was searched for in this case."], "reacting_bonds": {"where_the_product's_search_began": "Zn goes to a terminal F of the same Zr atom", "bonds_to_form": ["C162–Zr25", "Zn161–F143"], "bonds_to_break": ["Zn161–C162"], "bonds_free_to_break_or_stay": ["F143–Zr25"]}, "outcome": "No path for this step was found, so the barrier is unknown. The search ended thus: “The search hadn't ended after 540 DFT calculations.” The product is the lowest that a separate search with the potential found, relaxed by DFT.", "values": [{"quantity": "barrier", "definition": "No path was found.", "eV": null}, {"quantity": "adsorption energy", "definition": "The energy of the adsorbed complex less that of the reactants apart. It's negative where the gas binds. That state is a chemically bound adduct, with Zn161–F143 formed. Only places near the reacting sites were searched.", "eV": {"r²SCAN+rVV10": -0.82, "HSE06-D3(BJ)": -0.71, "rev-vdW-DF2": -0.49, "RPBE": 0.52, "ωB97M-V": -0.74}, "agreement": "The slab's 4 methods with dispersion agree on the sign, and span 0.33 eV, or 40% of r²SCAN+rVV10's value. RPBE, without dispersion, has the opposite sign to r²SCAN+rVV10."}, {"quantity": "reaction energy", "definition": "The energy of the products apart less that of the reactants apart. It's negative where the step releases energy.", "eV": {"r²SCAN+rVV10": 0.8, "HSE06-D3(BJ)": 0.79, "rev-vdW-DF2": 0.88, "RPBE": 1.3, "ωB97M-V": 0.83}, "agreement": "The slab's 4 methods with dispersion agree on the sign, and span 0.09 eV, or 11% of r²SCAN+rVV10's value. RPBE, without dispersion, has the same sign as r²SCAN+rVV10."}], "notes": ["DFT also converged a saddle of a proposed path, at -0.69 eV from the reactants apart, which isn't on the path that is given."], "states": {"about": "All of these are r²SCAN+rVV10's, unless a key names another method. An atom's number is its place in the cell, and a bonded neighbour is any atom within about 1.3 times the sum of the covalent radii, which at a saddle can be a mere contact. Energies count from the surface before the step, with any arriving gas far away. Stiff vibrations are the harmonic ones above 1300 cm⁻¹, of the atoms around the reacting bonds alone. A slab's gap and edges are those of the whole thin slab at its k-points, surface states and underside included, so they aren't the material's own. Where a molecule has no bound empty level, its LUMO is a state of its box. The dipole is the whole cell's, and is positive where its positive end is on top.", "in_order": [{"state": "the surface before the step", "is": "a minimum", "lengths_Å": {"F143–Zr25": 1.88}, "bonded_neighbours_Å": {"Zr25": "F143 1.88, F133 2.02, F110 2.03, F119 2.04, F124 2.05, F116 2.12", "F143": "Zr25 1.88"}, "bader_charges_e": {"Zr25": 2.88, "F143": -0.65}, "gap_eV": {"r²SCAN+rVV10": 5.56, "HSE06-D3(BJ)": 7.06}, "band_edges_from_the_vacuum_eV": {"r²SCAN+rVV10": {"highest_filled": -10.82, "lowest_empty": -5.26}, "HSE06-D3(BJ)": {"highest_filled": -11.98, "lowest_empty": -4.92}}, "dipole_e_Å": 0.01}, {"state": "the arriving gas", "is": "a molecule of ZnC₄H₁₀", "lengths_Å": {"Zn161–C162": 1.93}, "bonded_neighbours_Å": {"Zn161": "C162 1.93, C169 1.93", "C162": "H164 1.10, H165 1.10, C163 1.53, Zn161 1.93"}, "bader_charges_e": {"Zn161": 0.78, "C162": -0.31}, "homo_lumo_gap_eV": {"r²SCAN+rVV10": 5.2, "HSE06-D3(BJ)": 5.56}}, {"state": "the adsorbed complex", "is": "a minimum off the path, the lowest that was found with the gas whole, which may lie at another site", "energy_eV": -0.82, "lengths_Å": {"Zn161–C162": 1.92, "C169–Zr25": 2.56, "Zn161–Zr25": 2.99}, "bonded_neighbours_Å": {"Zr25": "F143 1.95, F133 2.06, F110 2.07, F119 2.07, F116 2.09, F124 2.11, H172 2.25, C169 2.56", "Zn161": "C162 1.92, C169 2.03, F143 2.22", "C162": "H164 1.09, H165 1.09, C163 1.53, Zn161 1.92", "C169": "H171 1.10, H172 1.11, C170 1.54, Zn161 2.03, Zr25 2.56"}, "bader_charges_e": {"Zr25": 2.82, "Zn161": 0.88, "C162": -0.29, "C169": -0.46, "sum over the atoms from the gas": 0.22}, "gap_eV": {"r²SCAN+rVV10": 2.23, "HSE06-D3(BJ)": 3.07}, "dipole_e_Å": 0.64, "other_bonds_since_the_reactants": "Zr25–C169 and Zr25–H172 formed"}, {"state": "the surface after the step", "is": "a minimum", "lengths_Å": {"C162–Zr25": 2.17}, "bonded_neighbours_Å": {"Zr25": "F119 2.04, F110 2.05, F133 2.07, F124 2.11, F116 2.12, C162 2.17, C163 2.60, H166 2.21", "C162": "H165 1.09, H164 1.09, C163 1.52, Zr25 2.17"}, "bader_charges_e": {"Zr25": 2.65, "C162": -0.4}, "gap_eV": {"r²SCAN+rVV10": 2.4, "HSE06-D3(BJ)": 3.4}, "band_edges_from_the_vacuum_eV": {"r²SCAN+rVV10": {"highest_filled": -7.26, "lowest_empty": -4.86}, "HSE06-D3(BJ)": {"highest_filled": -7.91, "lowest_empty": -4.5}}, "dipole_e_Å": 0.35, "other_bonds_since_the_reactants": "Zr25–C163 and Zr25–H166 formed"}, {"state": "the leaving gas", "is": "a molecule of ZnC₂H₅F", "lengths_Å": {"Zn161–F143": 1.74}, "stiff_vibrations_per_cm": [1450, 3029, 3066], "bonded_neighbours_Å": {"F143": "Zn161 1.74", "Zn161": "F143 1.74, C169 1.90"}, "bader_charges_e": {"F143": -0.73, "Zn161": 0.99}, "homo_lumo_gap_eV": {"r²SCAN+rVV10": 6.21, "HSE06-D3(BJ)": 6.73}}]}, "structures": {"about": "Positions in Å of the reacting groups and the atoms that hold them, with the vacuum along +z. The minima and saddles are r²SCAN+rVV10's. The slab is periodic in its plane, so two bonded atoms may be printed a cell apart.", "the surface before the step": "Zr25 15.18 11.83 17.91; F110 17.09 11.22 18.23; F116 15.98 12.85 16.23; F119 13.26 11.81 17.20; F124 15.23 10.32 16.52; F133 14.82 13.74 18.44; F143 14.66 11.02 19.52", "the surface after the step": "Zr25 15.17 11.84 17.92; F110 17.04 11.08 18.26; F116 16.17 12.96 16.42; F119 13.23 11.76 17.30; F124 15.25 10.39 16.38; F133 14.67 13.81 18.34; C162 14.80 11.48 20.03; C163 14.47 10.05 19.67; H164 13.93 12.06 20.36; H165 15.63 11.59 20.72; H166 14.50 9.83 18.56; H167 13.45 9.76 19.91; H168 15.18 9.32 20.06"}, "run_times": ["search for a molecule's low forms with the learned potential OrbMol-v2, 2 runs (9 to 15 atoms): 17 to 43 s each on 8 vCPUs (AMD EPYC, Intel Xeon).", "search for the step's paths with the learned potential PET-MAD and D3(BJ), 2 runs (175 atoms): 10,106 to 17,242 s each on 16 vCPUs (AMD EPYC).", "r²SCAN+rVV10 relaxation, with the learned potential PET-MAD choosing the steps, 15 runs (160 to 175 atoms): 44 to 665 s each on 16 vCPUs (AMD EPYC, Intel Xeon).", "r²SCAN+rVV10 single point, with a search for lower electronic states, 15 runs (160 to 175 atoms): 105 to 551 s each on 16 vCPUs (AMD EPYC, Intel Xeon, Intel Xeon 6975P-C).", "r²SCAN+rVV10 relaxation of a molecule in the DFT code, with the learned potential PET-MAD choosing the steps, 3 runs (9 to 15 atoms): 20 to 74 s each on 8 vCPUs (AMD EPYC, Intel Xeon).", "r²SCAN+rVV10 single point of a molecule in the DFT code, with a search for lower electronic states, 5 runs (9 to 15 atoms): 27 to 74 s each on 8 vCPUs (AMD EPYC, AMD EPYC 9755, Intel Xeon).", "r²SCAN+rVV10 search for saddles and their ends in the DFT code, with the learned potential PET-MAD choosing the steps, 2 runs (175 atoms): 13,396 to 23,095 s each on 16 vCPUs (AMD EPYC, Intel Xeon).", "search for the lowest product with the learned potential PET-MAD and D3(BJ) (175 atoms): 994 s on 16 vCPUs (AMD EPYC).", "rev-vdW-DF2 single point of a molecule in the DFT code, with a search for lower electronic states, 4 runs (9 to 15 atoms): 25 to 61 s each on 8 vCPUs (AMD EPYC, AMD EPYC 9755, Intel Xeon).", "RPBE single point of a molecule in the DFT code, with a search for lower electronic states, 4 runs (9 to 15 atoms): 14 to 46 s each on 8 vCPUs (AMD EPYC, AMD EPYC 9755, Intel Xeon).", "HSE06-D3(BJ) single point of a molecule in the DFT code, with a search for lower electronic states, 2 runs (9 to 15 atoms): 44 to 109 s each on 8 vCPUs (AMD EPYC, Intel Xeon).", "ωB97M-V single point of a molecule in the DFT code, with a search for lower electronic states, 2 runs (9 to 15 atoms): 99 to 236 s each on 8 vCPUs (AMD EPYC, Intel Xeon).", "rev-vdW-DF2 single point, with a search for lower electronic states, 7 runs (160 to 175 atoms): 52 to 271 s each on 16 vCPUs (AMD EPYC, AMD EPYC 9755, Intel Xeon, Intel Xeon 6975P-C).", "RPBE single point, with a search for lower electronic states, 7 runs (160 to 175 atoms): 42 to 202 s each on 16 vCPUs (AMD EPYC, AMD EPYC 9755, Intel Xeon, Intel Xeon 6975P-C).", "HSE06-D3(BJ) single point, with a search for lower electronic states, 2 runs (160 atoms): 20 to 23 s each on one H200.", "ωB97M-V single point, with a search for lower electronic states, 2 runs (160 atoms): 55 to 59 s each on one H200.", "HSE06-D3(BJ) single point, with a search for lower electronic states, 4 runs (166 to 175 atoms): 26 to 33 s each on one H100.", "ωB97M-V single point, with a search for lower electronic states, 3 runs (166 to 175 atoms): 65 to 78 s each on one H100.", "r²SCAN+rVV10 force constants by finite differences in the DFT code, 5 runs (160 to 175 atoms): 465 to 3,166 s each on 16 vCPUs (AMD EPYC, AMD EPYC 9755, Intel Xeon, Intel Xeon 6975P-C).", "r²SCAN+rVV10 force constants by finite differences in the DFT code, 2 runs (9 to 15 atoms): 159 to 978 s each on 8 vCPUs (AMD EPYC, Intel Xeon).", "search for low forms with the learned potential PET-MAD and D3(BJ) (166 atoms): 2,741 s on 16 vCPUs (AMD EPYC).", "HSE06-D3(BJ) single point, with a search for lower electronic states (166 atoms): 979 s on 16 vCPUs (AMD EPYC).", "a run of the DFT code that needed more memory (166 atoms): 2,510 s on 16 vCPUs (Intel Xeon).", "ωB97M-V single point, with a search for lower electronic states (166 atoms): 3,983 s on 32 vCPUs (AMD EPYC 9755).", "r²SCAN+rVV10 relaxation of a molecule in the DFT code, with the learned potential OrbMol-v2 choosing the steps, 2 runs (9 to 15 atoms): 21 s each on 16 vCPUs (AMD EPYC).", "HSE06-D3(BJ) single point of a molecule in the DFT code, with a search for lower electronic states, 2 runs (9 to 15 atoms): 10 to 13 s each on one H200.", "ωB97M-V single point of a molecule in the DFT code, with a search for lower electronic states, 2 runs (9 to 15 atoms): 15 to 20 s each on one H200."]}